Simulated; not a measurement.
{"formula": "La4Cu3Au", "space_group": "Pmm2", "property": "Mössbauer parameters", "of": {"nucleus": "197Au"}, "method": {"name": "r²SCAN", "program": "dft", "known_error": "Those of linear gold(I) were 11 to 38% too small, and those of square-planar gold(III) up to 1.9 mm/s off, most of all where the measured one is near zero. These runs use the DFT code's usual PAW data, as the ground state did."}, "notes": ["The hyperfine field rests on the calculated magnetic order, leaves out its orbital and dipolar parts, which can be as large, and isn't given as a value. It has hardly been tested at this nucleus, and may be several times off.", "Spin–orbit coupling is left out, which can move the gradients at and beside Au. In our tests it moved some heavy elements' by next to nothing, and Bi's in Bi₂Se₃ by over half.", "The gradients are those of the magnetic state, whose order, uneven filling of the orbitals or slight distortion can give a site a gradient or an asymmetry that the structure's symmetry forbids.", "The line was fitted to shifts from −1.47 to +2.45 mm/s, so one outside that range may be further off."], "caution": "The crystal's structure or ground state is in some doubt; see the notes after the results.", "structure": {"cell": {"a": 3.973, "b": 4.656, "c": 11.164}, "sites": [["La", "1a", 0, 0, 0], ["La", "1b", 0, 0.5, 0.281], ["La", "1c", 0.5, 0, 0.5017], ["La", "1d", 0.5, 0.5, 0.7686], ["Cu", "1a", 0, 0, 0.7033], ["Cu", "1b", 0, 0.5, 0.5717], ["Cu", "1c", 0.5, 0, 0.2126], ["Au", "1d", 0.5, 0.5, 0.063]], "relaxed_in": "r²SCAN", "starting_structure": "a calculated one from the Alexandria database"}, "values": {"sites": {"Au": {"isomer_shift_mm_per_s": null, "quadrupole_splitting_mm_per_s": 2.57, "Vzz_1e21_V_per_m2": 24.1, "asymmetry": 0.16, "Vzz_axis": "along a", "contact_hyperfine_field_T": null}}}, "ground_state": {"method": "r²SCAN", "program": "dft", "energy_above_hull_meV_per_atom": 22, "magnetic_order": "ferromagnetic", "kind_of_order_is_decided_in_this_method": false}, "notes_on_the_results": {"notes": ["The parameters are for atoms at rest. Velocities are for the γ ray of 77.3 keV. The splitting has the sign of eQVzz, for the ground level's tabulated quadrupole moment Q of +547 mb (Stone, IAEA, INDC(NDS)-0833, 2021).", "At Au the isomer shift comes out as +7.25 mm/s.", "At Au the calculation gives a contact hyperfine field of +1.8 T, counted as positive along the crystal's net spin moment.", "By Löwdin's projections in the DFT code, Au's d orbitals hold 9.54 electrons, and dxy + dx²−y² − (dxz + dyz)/2 − dz² is −0.01, with z along the axis of Vzz. These counts move charge from anions to cations, so they compare only between sites with like neighbours, and to about 0.03 electron. A positive imbalance makes Vzz more positive, but uneven p orbitals, which aren't counted, often outweigh it.", "The isomer shift is against a source in Pt, from the density at the nucleus by a straight line that is fitted to the measured shifts of 12 sites. It misses those by nearly a fifth of their range, so the shift isn't given as a value.", "The remaining notes are on the crystal's structure and ground state.", "The magnetic order is undecided, since the lowest states are too close to rank with confidence. DFT often gives a metal weak moments that the real one lacks, so this one's may not be real."]}, "run_times": {"this_property": ["r²SCAN single point with electric field gradients (8 atoms, 1,950 k-points, spin-polarised): 11 min on 16 vCPUs (Intel Xeon).", "r²SCAN single point with electric field gradients on a coarser k-mesh as a check (8 atoms, 880 k-points, spin-polarised): 3.0 min on 16 vCPUs (Intel Xeon).", "r²SCAN single point (8 atoms, 432 k-points, spin-polarised): 2.0 min on 16 vCPUs (AMD EPYC).", "Together these used 4.2 vCPU-hours."]}}